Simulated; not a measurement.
{"title": "Selective deposition: a molecule's loss from a full layer of SiMe₂(nOct)(NMe₂) [(dimethylamino)dimethyl(octyl)silane] on amorphous SiO₂ with 4.1 OH per nm², by H₂O [water]", "notation": "A star marks what is bound to the surface. Where an atom or a bond is called the face's, it may be the layer's.", "scope": "Only a few sorts of loss were searched, and “the by-product” is whatever leaves the layer. No other isomer of what leaves was searched.", "series": [{"series": "Selective deposition: a molecule's loss from a layer of SiMe₂(nOct)(NMe₂) [(dimethylamino)dimethyl(octyl)silane] on each surface, by H₂O [water]", "what_changes": "the surface"}, {"series": "Selective deposition: a molecule's loss from a layer of each inhibitor on amorphous SiO₂ with 4.1 OH per nm², by H₂O [water]", "what_changes": "the inhibitor"}, {"series": "Selective deposition: a molecule's loss from a layer of SiMe₂(nOct)(NMe₂) [(dimethylamino)dimethyl(octyl)silane] on amorphous SiO₂ with 4.1 OH per nm², by each co-reactant", "what_changes": "the co-reactant"}], "method": {"slab": "The slab was cut from a glass that the learned potential PET-MAD-S 1.6 quenched from the melt, and that r²SCAN+rVV10 relaxed to zero stress. Its lower part is held, and the cut bonds there are capped with H or OH. That potential chose which silanols to condense, and annealed the top, and r²SCAN+rVV10 then chose among several forms. It carries a layer of SiC₁₀H₂₃ from SiMe₂(nOct)(NMe₂), held by Si–O bonds, in place of some of the face's H (SiMe₂(nOct)(NMe₂) + H* → SiC₁₀H₂₃* + C₂H₇N), with 4 in the cell, or 2.8 per nm². Learned potentials proposed that packing, and it's full by our own criterion. For each sort of loss up to three molecules were tried, from the half that the potential finds better held (or the nearest pairs, for a disulfide), and the easiest is given. A weaker one may go sooner, and the last ones later. For this record DFT relaxed all but the 34 held atoms of the slab's 233 (Si₃₃C₄₀H₁₀₀O₆₀), in a periodic cell of 12.05 by 12.04 Å at 91° (1.45 nm²) that is 35 Å high.", "dft": "Plane-wave PAW DFT in our DFT code, with a cutoff of 540 eV (around which the plane waves fade out), the Γ point alone, Gaussian smearing of 0.01 eV and a dipole correction. Each gas is one molecule in a box, at the same cutoff. Structures were converged on r²SCAN+rVV10's own forces, to 0.03 eV/Å unless a doubt says otherwise, by our optimiser, in which a learned potential only chooses the next point. Each energy is then a single point with a search for lower electronic states, magnetic ones included. The values in HSE06-D3(BJ), optB88-vdW, rev-vdW-DF2 and ωB97M-V are such single points on r²SCAN+rVV10's structures, and not those methods' own minima or saddles. VASP 6.6.1 repeated r²SCAN+rVV10's single points, with its own PAW datasets and a cutoff of 600 eV.", "search_for_poses": "The bound state is the lowest unreacted one that the searches for reactions met, so only places near the reacting sites were tried.", "search_for_reactions": "The sorts of reaction were chosen by rule, from the molecule's groups and the face's sites. Each was searched with the potential PET-MAD (PET-MAD-S 1.6, learned from r²SCAN without spin), with D3(BJ) added, from many docked starts at a few sites of each kind, by climbing from half-made bonds and by driving them. DFT followed the likeliest paths of the likeliest sorts, going by their tops and by how firmly their products are held. A product is its own path's, and a lower one may lie at another site. A saddle has a negative curvature in DFT, and was followed down on both sides. No barrier was searched for between the gas, the bound state and a path's own start. A lower path, or another reaction altogether, may exist.", "warnings": "The optimiser's points go through the program's interface for dynamics, which can warn of a trajectory's energy whenever the search jumps to an unrelated structure. A real change of electronic state at a given structure shows against its single point, and is then listed as a doubt.", "states": "All of these are r²SCAN+rVV10's, unless a key names another method. An atom's number is its place in the cell, and a bonded neighbour is any atom within about 1.3 times the sum of the covalent radii, which at a saddle can be a mere contact. Energies count from the surface before the step, with any arriving gas far away. An imaginary wavenumber is from DFT's curvature along a direction that the optimiser's model gave, so its size is a lower limit. A slab's gap and edges are those of the whole thin slab at its k-points, surface states and underside included, so they aren't the material's own. Where a molecule has no bound empty level, its LUMO is a state of its box. The dipole is the whole cell's, and is positive where its positive end is on top. Lists of vibrations hold the other atoms still, and so can give a smaller imaginary one. Positions are those of the molecule and the atoms that hold it, with the vacuum along +z."}, "known_errors": ["This method's transition states missed our check against measurements: r²SCAN+rVV10 put 18 of 19, mostly of small molecules on silicon and metals, lower against the gas than experiments do, and was off by 0.38 eV on average (76% of their mean size, or 3.7 decades in a rate at 250 °C), and rev-vdW-DF2 by 0.30 eV (59%). A second check judged r²SCAN+rVV10's mean errors by pass marks that we fixed beforehand. Its measurements are mostly of small molecules, and its desorptions mostly of weakly bound ones, near 200 K. The 55 free-energy barriers to desorption from metals were 22% off, mostly too high, which passes, but is no better than guessing one value for all (rev-vdW-DF2 was 30% off, mostly too low, and misses). Without Au and Ag r²SCAN+rVV10's error is 32%, which would miss. The 31 on bare oxides and graphite were 18% off, which passes (rev-vdW-DF2 was 29% off, and misses). The 20 prefactors of desorption were 1.5 decades off, mostly too high, which only just passes, but is no better than guessing one value for all. The 16 free-energy barriers to a first reaction on metals were 26% off, mostly too low, which misses (rev-vdW-DF2 was 26% off, mostly too low, and misses). The 14 free-energy barriers to a layer's decomposition on metals were 51% off, mostly too high, which misses, and is no better than guessing one value for all (rev-vdW-DF2 was 50% off, and misses). The worst was four times too high, in a perfect layer that left its fragments no free site, and 3 more layers gave no value. The 10 chances that a precursor reacts at a collision were 4.2 decades off, too high in 8, which misses, and is no better than guessing one value for all (rev-vdW-DF2 was 4.0 decades off, too high in 8, and misses). About half of those references are our estimates from the dose that saturates a face, whereas the calculation is for its best site. The 12 chances that H₂ or CH₄ reacts at a collision with a metal were 1.6 decades off, too high in 12, which passes (rev-vdW-DF2 was 1.0 decades off, too high in 10, and passes). The 43 full layers' densities were 27% off, which misses. On metals the outcome was right for 42 of 43 molecules that react on heating, and 18 of 27 that leave whole, which misses. Another 5 of its slowest cases hadn't ended. No rate was checked for a precursor of Mo, Ru or Hf, on a native oxide, or for any precursor on a layer.", "Outside the rates, energies are electronic ones, extrapolated to no smearing, with no zero-point, thermal or entropy terms and no spin–orbit coupling. They hold for this slab and coverage, and the slab's size wasn't varied for this case.", "The layer is one small, perfect patch, and its neighbours' rearranging adds noise to every energy. A molecule beside a gap, a step or an earlier loss may go much sooner. One that has made further bonds to the face or to its neighbours, which this layer leaves out, may go much later.", "These are calculated steps on ideal slabs, and no forecast of whether or where a film grows, even where the methods agree. A rule that we built on such steps called 22 of 50 published cases of selective deposition rightly (44%), where always saying “no selectivity” gets 25.", "The SiO₂ slab isn't in its lowest form. The values here count from the slab as it was prepared, unless they say otherwise."], "doubts": ["This is one patch of 1.5 nm² of one glass, whose sites differ from each other and from other patches'. It has strained small rings, and hollows about 5 Å deep.", "Some of these results are doubtful; see the notes after them."], "binding": {"value": {"quantity": "adsorption energy, which is negative where it binds. With its sign turned it's the barrier to desorption, if none lies in the way of adsorption", "eV": {"r²SCAN+rVV10": -0.38, "HSE06-D3(BJ)": -0.26, "optB88-vdW": -0.36, "rev-vdW-DF2": -0.26, "ωB97M-V": -0.38, "r²SCAN+rVV10 in VASP": -0.38}, "agreement": "The slab's 5 methods with dispersion agree on the sign, and span 0.12 eV, or 32% of r²SCAN+rVV10's value."}, "held_by": "1 hydrogen bond between its H and the face's O", "shortest_distances_Å": {"its H to the face's O": 2.02}, "states": {"the surface alone": {"bonded_neighbours_Å": {"Si67": "O76 1.60, O59 1.62, O61 1.62, O73 1.63", "O76": "Si67 1.60, Si69 1.61"}, "bader_charges_e": {"Si67": 3.36, "O76": -1.68}, "gap_eV": {"r²SCAN+rVV10": 5.37, "HSE06-D3(BJ)": 6.27}, "band_edges_from_the_vacuum_eV": {"r²SCAN+rVV10": {"highest_filled": -6.46, "lowest_empty": -1.09}, "HSE06-D3(BJ)": {"highest_filled": -7.09, "lowest_empty": -0.81}}, "dipole_e_Å": 0.16}, "the free molecule": {"bonded_neighbours_Å": {"O234": "H235 0.96, H236 0.96", "H236": "O234 0.96"}, "bader_charges_e": {"O234": -1.13, "H236": 0.57}, "homo_lumo_gap_eV": {"r²SCAN+rVV10": 7.22, "HSE06-D3(BJ)": 7.97}}, "the bound molecule": {"bonded_neighbours_Å": {"Si67": "O76 1.61, O59 1.62, O73 1.62, O61 1.62", "O76": "Si67 1.61, Si69 1.62", "O234": "H235 0.96, H236 0.96", "H236": "O234 0.96"}, "bader_charges_e": {"Si67": 3.36, "O76": -1.68, "O234": -1.17, "H236": 0.59, "sum over the atoms from the gas": -0.01}, "gap_eV": {"r²SCAN+rVV10": 5.06, "HSE06-D3(BJ)": 5.96}, "dipole_e_Å": -0.05}}, "vibrations": {"method": "r²SCAN+rVV10, harmonic, with imaginary wavenumbers written as negative", "moving_atoms": "H2O2", "zero_point_energy_less_the_reactants_eV": 0.07, "wavenumbers_per_cm": [3847, 3741, 1635, 974, 600, 416, 345, 276, 213, 171, 111, 97]}, "positions_Å": "O59 16.19 -2.80 12.85; O61 14.94 -0.42 13.25; Si67 15.56 -1.77 13.92; Si69 18.18 -0.84 14.34; O73 14.52 -2.56 14.87; O76 16.74 -1.31 14.90; O234 15.29 0.90 16.16; H235 15.05 1.43 15.39; H236 15.98 0.31 15.84"}, "reactions": [{"sort": "the group's removal with the co-reactant", "equation": "C₁₀H₂₃Si* + H₂O → C₁₀H₂₄OSi + H*", "reacting_bonds": {"where_the_path's_search_began": "with its hydrogen going to an O atom bonded to two Si, for the first molecule that was tried", "bonds_to_form": ["Si166–O234", "H235–O97"], "bonds_to_break": ["O234–H235", "Si166–O97"]}, "outcome": "One saddle was found on the path.", "values": [{"quantity": "barrier, from the bound molecule to the highest saddle", "eV": {"r²SCAN+rVV10": 1.37, "HSE06-D3(BJ)": 1.42, "optB88-vdW": 1.38, "rev-vdW-DF2": 1.3, "ωB97M-V": 1.42, "r²SCAN+rVV10 in VASP": 1.37}, "agreement": "The slab's 5 methods with dispersion span 0.12 eV, or 9% of r²SCAN+rVV10's value."}, {"quantity": "energy of the highest saddle, from the reactants apart", "eV": {"r²SCAN+rVV10": 0.99, "HSE06-D3(BJ)": 1.17, "optB88-vdW": 1.02, "rev-vdW-DF2": 1.04, "ωB97M-V": 1.04, "r²SCAN+rVV10 in VASP": 0.99}, "agreement": "The slab's 5 methods with dispersion agree on the sign, and span 0.18 eV, or 18% of r²SCAN+rVV10's value."}, {"quantity": "reaction energy with all the products on the surface, from the reactants apart", "eV": {"r²SCAN+rVV10": 0.06, "HSE06-D3(BJ)": 0.2, "optB88-vdW": 0.12, "rev-vdW-DF2": 0.17, "ωB97M-V": 0.08, "r²SCAN+rVV10 in VASP": 0.04}, "agreement": "The slab's 5 methods with dispersion agree on the sign, and span 0.14 eV, about a value near zero."}, {"quantity": "reaction energy with the by-product in the gas, from the reactants apart", "eV": {"r²SCAN+rVV10": 1.02, "HSE06-D3(BJ)": 1.19, "optB88-vdW": 1.6, "rev-vdW-DF2": 1.03, "ωB97M-V": 1.29, "r²SCAN+rVV10 in VASP": 1.04}, "agreement": "The slab's 5 methods with dispersion agree on the sign, and span 0.58 eV, or 57% of r²SCAN+rVV10's value."}, {"quantity": "desorption energy of the by-product, which includes the surface's relaxation afterwards, with no barrier searched for", "eV": {"r²SCAN+rVV10": 0.96, "HSE06-D3(BJ)": 1.0, "optB88-vdW": 1.47, "rev-vdW-DF2": 0.86, "ωB97M-V": 1.21, "r²SCAN+rVV10 in VASP": 1.0}, "agreement": "The slab's 5 methods with dispersion agree on the sign, and span 0.61 eV, or 64% of r²SCAN+rVV10's value."}], "states": [{"state": "the path's start", "is": "a minimum", "energy_eV": -0.21, "lengths_Å": {"Si166–O234": 3.37, "H235–O97": 2.28, "O234–H235": 0.97, "Si166–O97": 1.67}}, {"state": "the saddle", "is": "a saddle", "energy_eV": 0.99, "lengths_Å": {"Si166–O234": 1.83, "H235–O97": 1.48, "O234–H235": 1.04, "Si166–O97": 2.15}, "angles_deg": {"H235–O234–Si166": 93, "O97–Si166–O234": 69, "O234–H235–O97": 127, "Si166–O97–H235": 70}, "imaginary_wavenumber_per_cm": 281, "bonded_neighbours_Å": {"O97": "Si79 1.57, Si166 2.15", "Si166": "O234 1.83, O97 2.15, C167 1.86, C182 1.89, C171 1.90", "O234": "H236 0.99, H235 1.04, Si166 1.83", "H235": "O234 1.04"}, "bader_charges_e": {"O97": -1.6, "Si166": 3.01, "O234": -1.38, "H235": 0.68}, "gap_eV": {"r²SCAN+rVV10": 5.1, "HSE06-D3(BJ)": 5.99}, "dipole_e_Å": 0.11}, {"state": "the path's end", "is": "a minimum", "energy_eV": 0.06, "lengths_Å": {"Si166–O234": 1.68, "H235–O97": 0.97, "O234–H235": 1.85, "Si166–O97": 3.07}, "bonded_neighbours_Å": {"O97": "H235 0.97, Si79 1.59", "Si166": "O234 1.68, C171 1.86, C167 1.86, C182 1.89", "O234": "H236 0.97, Si166 1.68", "H235": "O97 0.97"}, "bader_charges_e": {"O97": -1.5, "Si166": 3.03, "O234": -1.45, "H235": 0.67}, "gap_eV": {"r²SCAN+rVV10": 5.29, "HSE06-D3(BJ)": 6.19}, "dipole_e_Å": 0.03}, {"state": "the surface after the step", "is": "a minimum", "lengths_Å": {"H235–O97": 0.97}, "bonded_neighbours_Å": {"O97": "H235 0.97, Si79 1.62", "H235": "O97 0.97"}, "bader_charges_e": {"O97": -1.46, "H235": 0.63}, "gap_eV": {"r²SCAN+rVV10": 5.32, "HSE06-D3(BJ)": 6.21}, "band_edges_from_the_vacuum_eV": {"r²SCAN+rVV10": {"highest_filled": -6.48, "lowest_empty": -1.17}, "HSE06-D3(BJ)": {"highest_filled": -7.11, "lowest_empty": -0.9}}, "dipole_e_Å": 0.12}, {"state": "the leaving gas", "is": "a molecule of SiC₁₀H₂₄O", "lengths_Å": {"Si166–O234": 1.66}, "bonded_neighbours_Å": {"Si166": "O234 1.66, C182 1.86, C171 1.87, C167 1.87", "O234": "H236 0.96, Si166 1.66"}, "bader_charges_e": {"Si166": 3.04, "O234": -1.43}, "homo_lumo_gap_eV": {"r²SCAN+rVV10": 6.43, "HSE06-D3(BJ)": 6.75}}], "vibrations_at_its_top": {"method": "r²SCAN+rVV10, harmonic, with imaginary wavenumbers written as negative", "moving_atoms": "C10H25O3Si", "zero_point_energy_less_the_reactants_eV": 0.09, "wavenumbers_per_cm": [3364, 3132, 3118, 3105, 3091, 3089, 3083, 3058, 3045, 3040, 3031, 3026, 3023, 3020, 3012, 3005, 3002, 3000, 2997, 2993, 2987, 2984, 2975, 2971, 2574, 1501, 1495, 1490, 1488, 1478, 1473, 1468, 1465, 1462, 1455, 1451, 1438, 1433, 1429, 1397, 1386, 1381, 1379, 1351, 1337, 1332, 1323, 1313, 1284, 1274, 1272, 1262, 1240, 1232, 1201, 1181, 1129, 1075, 1070, 1067, 1053, 1044, 1032, 1016, 993, 979, 937, 914, 899, 863, 858, 841, 820, 800, 785, 766, 755, 743, 733, 728, 693, 675, 635, 628, 531, 491, 484, 459, 363, 354, 346, 327, 310, 303, 283, 273, 258, 251, 237, 213, 210, 190, 173, 160, 143, 139, 118, 100, 93, 92, 83, 76, 70, 61, 51, 39, -261]}, "positions_Å": {"the saddle": "Si79 11.28 6.48 14.94; O97 11.52 5.29 15.94; Si166 12.75 3.96 17.09; C167 13.73 3.64 15.54; H168 14.57 2.97 15.72; H169 14.11 4.56 15.10; H170 13.08 3.16 14.79; C171 13.22 2.46 18.15; H172 12.96 1.55 17.62; H173 14.29 2.41 18.34; H174 12.72 2.43 19.13; C175 19.94 6.12 24.06; C176 19.01 6.83 23.09; C177 17.98 5.90 22.45; C178 17.04 6.59 21.48; C179 16.01 5.63 20.89; C180 15.07 6.20 19.84; C181 14.23 5.08 19.23; C182 13.21 5.45 18.14; H183 19.38 5.66 24.87; H184 20.66 6.81 24.50; H185 20.50 5.34 23.55; H186 18.48 7.65 23.60; H187 19.60 7.31 22.30; H188 18.51 5.08 21.93; H189 17.40 5.42 23.25; H190 16.54 7.42 21.98; H191 17.63 7.03 20.66; H192 15.41 5.21 21.71; H193 16.54 4.77 20.46; H194 14.43 6.98 20.27; H195 15.65 6.69 19.04; H196 13.71 4.55 20.04; H197 14.94 4.36 18.83; H198 12.31 5.91 18.57; H199 13.62 6.20 17.45; O234 11.03 3.33 16.95; H235 10.74 4.09 16.30; H236 10.98 2.42 16.58", "the surface after the step": "Si79 11.20 6.60 14.88; O97 11.32 5.37 15.92; H235 10.51 4.86 15.98"}}], "rates": {"about": "Rates are by transition-state theory, from each named method's energies on r²SCAN+rVV10's structures, with a value for each temperature. The spread is the range of the methods' logarithms. rev-vdW-DF2 and optB88-vdW are close kin, so their agreement shows little. Gases are ideal, with their translation, rigid rotation, symmetry number and spin. Calculated vibrations are r²SCAN+rVV10's harmonic ones, of the whole molecule and of the surface's light atoms that it engages. A small imaginary one counts as real, and any under 50 cm⁻¹ is raised to that. Every site is taken to cover 0.2 nm², to match the calculated one, to ignore its neighbours and to trap each molecule that strikes it while it's empty. Desorption follows from that by detailed balance. “At once” marks a constant over kT/h, about 10¹³ s⁻¹, where this theory fails and no spread is given. A reaction's rate is how fast an unreacted site is converted for good, if that were its only reaction. A layer's group that leaves as a molecule counts as lost only once it's in the gas. The rate includes the wait for a molecule, so it can't exceed the collisions, and methods that all reach that limit may still differ on the barrier. Tunnelling, other conformers and a weakly bound molecule's free gliding are left out, so the spread isn't the whole error. These are single steps on an ideal face, and not rates of growth.", "celsius": [150, 250, 350, 450], "gas_pressure_Pa": 10, "log10_collisions_with_a_site_per_second": [4.8, 4.7, 4.7, 4.7], "the_whole_molecule": {"vibrations": "calculated", "entropy_of_adsorption_J_per_mol_K_at_250_C_and_1_bar": -124, "desorption": {"log10_prefactor_per_second_at_250_C": 15.0, "arrhenius_activation_energy_eV_at_250_C": {"r²SCAN+rVV10": 0.26, "optB88-vdW": 0.25, "ωB97M-V": 0.27}, "log10_rate_constant_per_second": {"r²SCAN+rVV10": [11.8, 12.5, 12.9, 13.1], "rev-vdW-DF2": ["at once", "at once", "at once", "at once"], "optB88-vdW": [12.1, 12.6, 13.0, "at once"], "HSE06-D3(BJ)": ["at once", "at once", "at once", "at once"], "ωB97M-V": [11.8, 12.4, 12.8, 13.1]}}, "log10_share_of_sites_taken_if_it_did_not_react": {"r²SCAN+rVV10": [-7.1, -7.7, -8.2, -8.4], "rev-vdW-DF2": [-8.5, -8.9, -9.1, -9.3], "optB88-vdW": [-7.3, -7.9, -8.3, -8.6], "HSE06-D3(BJ)": [-8.5, -8.9, -9.1, -9.3], "ωB97M-V": [-7.0, -7.7, -8.1, -8.4], "spread": [1.5, 1.2, 1.0, 0.9]}}, "reactions": [{"equation": "C₁₀H₂₃Si* + H₂O → C₁₀H₂₄OSi + H*", "vibrations": "calculated", "over_its_transition_state_from_the_bound_molecule": {"log10_prefactor_per_second_at_250_C": 10.1, "arrhenius_activation_energy_eV_at_250_C": {"r²SCAN+rVV10": 1.32, "rev-vdW-DF2": 1.24, "optB88-vdW": 1.32, "HSE06-D3(BJ)": 1.37, "ωB97M-V": 1.37}, "log10_rate_constant_per_second": {"r²SCAN+rVV10": [-5.6, -2.5, -0.5, 0.9], "rev-vdW-DF2": [-4.7, -1.8, 0.1, 1.5], "optB88-vdW": [-5.6, -2.6, -0.5, 0.9], "HSE06-D3(BJ)": [-6.2, -3.0, -0.9, 0.6], "ωB97M-V": [-6.2, -3.0, -0.9, 0.6], "spread": [1.5, 1.2, 1.0, 0.9]}}, "log10_reverse_rate_constant_per_second": {"r²SCAN+rVV10": [1.0, 3.1, 4.5, 5.5], "rev-vdW-DF2": [1.8, 3.7, 5.0, 5.9], "optB88-vdW": [1.5, 3.5, 4.8, 5.8], "HSE06-D3(BJ)": [0.6, 2.7, 4.2, 5.2], "ωB97M-V": [0.7, 2.8, 4.2, 5.3], "spread": [1.2, 1.0, 0.8, 0.7]}, "desorption_of_its_by_product": {"log10_prefactor_per_second_at_250_C": 20.5, "arrhenius_activation_energy_eV_at_250_C": {"r²SCAN+rVV10": 0.86, "optB88-vdW": 1.37, "HSE06-D3(BJ)": 0.89, "ωB97M-V": 1.1}, "log10_rate_constant_per_second": {"r²SCAN+rVV10": [10.3, 12.3, "at once", "at once"], "rev-vdW-DF2": [11.5, "at once", "at once", "at once"], "optB88-vdW": [4.2, 7.3, 9.4, 10.9], "HSE06-D3(BJ)": [9.9, 11.9, "at once", "at once"], "ωB97M-V": [7.4, 9.9, 11.6, 12.8], "spread": [7.3, null, null, null]}}, "log10_chance_that_a_colliding_molecule_reacts_before_it_leaves": {"r²SCAN+rVV10": [-17.4, -15.0, -13.4, -12.2], "rev-vdW-DF2": [-17.9, -15.5, -13.7, -12.5], "optB88-vdW": [-17.7, -15.2, -13.5, -12.3], "HSE06-D3(BJ)": [-19.4, -16.7, -14.8, -13.4], "ωB97M-V": [-18.0, -15.5, -13.8, -12.5], "spread": [2.0, 1.7, 1.4, 1.2]}, "log10_rate_per_site_per_second": {"r²SCAN+rVV10": [-12.6, -10.3, -8.7, -7.5], "rev-vdW-DF2": [-13.2, -10.7, -9.0, -7.8], "optB88-vdW": [-12.9, -10.5, -8.9, -7.7], "HSE06-D3(BJ)": [-14.7, -11.9, -10.1, -8.7], "ωB97M-V": [-13.2, -10.7, -9.1, -7.8], "spread": [2.1, 1.6, 1.4, 1.2]}}]}, "notes_on_the_results": {"doubts": ["The layer is crowded, in that its weakest molecule gains 0.5 eV less than a lone one in r²SCAN+rVV10. Any one molecule's loss can relieve that, so a fast loss may only thin the layer."]}, "run_times": ["r²SCAN+rVV10 relaxation in our DFT code, with the learned potential PET-MAD choosing the steps, 5 runs (200 to 236 atoms): 53 to 287 s each on 16 vCPUs (AMD EPYC, Intel Xeon).", "r²SCAN+rVV10 single point in our DFT code, with a search for lower electronic states, 8 runs (200 to 236 atoms): 85 to 415 s each on 16 vCPUs (AMD EPYC, Intel Xeon).", "r²SCAN+rVV10 relaxation of a molecule in our DFT code, with the learned potential PET-MAD choosing the steps (3 atoms): 14 s on 8 vCPUs (AMD EPYC).", "r²SCAN+rVV10 single point of a molecule in our DFT code, with a search for lower electronic states (3 atoms): 15 s on 8 vCPUs (AMD EPYC).", "search for the step's paths with the learned potential PET-MAD and D3(BJ) (236 atoms): 5,563 s on 32 vCPUs (Intel Xeon).", "r²SCAN+rVV10 search for saddles and their ends in our DFT code, with the learned potential PET-MAD choosing the steps (236 atoms): 1,506 s on 16 vCPUs (Intel Xeon).", "r²SCAN+rVV10 relaxation of a molecule in our DFT code, with the learned potential PET-MAD choosing the steps (36 atoms): 77 s on 16 vCPUs (Intel Xeon).", "r²SCAN+rVV10 single point of a molecule in our DFT code, with a search for lower electronic states (36 atoms): 41 s on 16 vCPUs (AMD EPYC).", "anneals by molecular dynamics, and relaxations with a learned potential, and not DFT (200 atoms): 55 s on one shared H100.", "rev-vdW-DF2 single point of a molecule in our DFT code, with a search for lower electronic states (3 atoms): 9 s on 8 vCPUs (AMD EPYC).", "optB88-vdW single point of a molecule in our DFT code, with a search for lower electronic states (3 atoms): 16 s on 8 vCPUs (AMD EPYC).", "HSE06-D3(BJ) single point of a molecule in our DFT code, with a search for lower electronic states (3 atoms): 10 s on 8 vCPUs (AMD EPYC).", "ωB97M-V single point of a molecule in our DFT code, with a search for lower electronic states (3 atoms): 44 s on 8 vCPUs (AMD EPYC).", "rev-vdW-DF2 single point of a molecule in our DFT code, with a search for lower electronic states (36 atoms): 46 s on 16 vCPUs (Intel Xeon).", "optB88-vdW single point of a molecule in our DFT code, with a search for lower electronic states (36 atoms): 31 s on 16 vCPUs (AMD EPYC).", "HSE06-D3(BJ) single point of a molecule in our DFT code, with a search for lower electronic states (36 atoms): 72 s on 16 vCPUs (AMD EPYC).", "ωB97M-V single point of a molecule in our DFT code, with a search for lower electronic states (36 atoms): 156 s on 16 vCPUs (AMD EPYC).", "rev-vdW-DF2 single point in our DFT code, with a search for lower electronic states (233 atoms): 77 s on 16 vCPUs (AMD EPYC).", "optB88-vdW single point in our DFT code, with a search for lower electronic states (233 atoms): 74 s on 16 vCPUs (AMD EPYC).", "HSE06-D3(BJ) single point in our DFT code, with a search for lower electronic states (233 atoms): 273 s on 16 vCPUs (AMD EPYC).", "ωB97M-V single point in our DFT code, with a search for lower electronic states (233 atoms): 1,204 s on 16 vCPUs (AMD EPYC).", "rev-vdW-DF2 single points on 4 structures in our DFT code, with a search for lower electronic states (236 atoms): 219 s on 16 vCPUs (AMD EPYC).", "optB88-vdW single points on 4 structures in our DFT code, with a search for lower electronic states (236 atoms): 238 s on 16 vCPUs (AMD EPYC).", "HSE06-D3(BJ) single points on 4 structures in our DFT code, with a search for lower electronic states (236 atoms): 2,064 s on 16 vCPUs (Intel Xeon).", "ωB97M-V single points on 4 structures in our DFT code, with a search for lower electronic states (236 atoms): 3,057 s on 16 vCPUs (AMD EPYC).", "r²SCAN+rVV10 force constants by finite differences in our DFT code, 16 runs (36 to 236 atoms): 106 to 2,230 s each on 16 vCPUs (AMD EPYC, Intel Xeon).", "r²SCAN+rVV10 force constants by finite differences in our DFT code (3 atoms): 57 s on 8 vCPUs (AMD EPYC)."]}